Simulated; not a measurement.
{"formula": "C2H8Br2Si2", "space_group": "Pbca", "property": "spin–orbit splittings at the band edges", "method": {"name": "r²SCAN with spin–orbit coupling", "program": "dft", "known_error": "In our tests on 11 semiconductors with no atom heavier than tellurium, r²SCAN's split-off energies were typically 5% under the measured ones (in Carrier and Wei, arXiv:cond-mat/0403409), while its gaps are usually too narrow, and its spin splittings have had only one test against measurement (Sakano et al., arXiv:1205.3005)."}, "notes": ["The bands, and so the gap, were made self-consistent with spin–orbit coupling, with no atom moved.", "The crystal has an inversion, which with time reversal keeps every level twofold, so no band's spins are split.", "Coordinates of k are in the reciprocal axes of the conventional cell.", "The remaining notes are on the crystal's structure and ground state.", "In a crystal of molecules, the gap in r²SCAN+rVV10 was typically 35 to 45% narrower than by G₀W₀ in our tests."], "values": {"r²SCAN_gap_without_the_coupling_eV": 5.22, "r²SCAN_gap_with_the_coupling_eV": 5.2, "valence_top_at": "near k = (0.38, 0, 0.12)", "conduction_bottom_at": "Γ", "valence_spin_splitting_meV": 0, "valence_spin_splitting_coefficient_α_eV_Å": 0, "conduction_spin_splitting_meV": 0, "conduction_spin_splitting_coefficient_α_eV_Å": 0}, "structure": {"cell": {"a": 7.876, "b": 9.843, "c": 9.869}, "sites": [["Si", "8c", 0.0395, 0.1907, 0.127], ["C", "8c", 0.073, 0.0518, 0.0016], ["H", "8c", 0.0904, 0.0988, 0.9019], ["H", "8c", 0.1249, 0.7613, 0.39], ["H", "8c", 0.1816, 0.2112, 0.636], ["H", "8c", 0.1936, 0.0022, 0.026], ["Br", "8c", 0.0244, 0.0907, 0.3324]], "relaxed_in": "r²SCAN+rVV10", "starting_structure": "a measured one from the Crystallography Open Database"}, "ground_state": {"method": "r²SCAN+rVV10", "program": "dft", "energy_above_hull_meV_per_atom": 80, "magnetic_order": "none"}, "notes_on_the_results": {"notes": ["Without the coupling, neither edge is a threefold level that lies clear of the other bands, so no split-off energy is given.", "The remaining notes are on the crystal's structure and ground state.", "Its volume ends 5% smaller than in the measured structure from which it began. The calculation leaves out thermal and zero-point expansion."]}, "run_times": {"this_property": ["r²SCAN single point, 2 runs (56 atoms): 5 s (3×3×3 k-mesh) and 13 s (54 k-points) on 16 vCPUs (AMD EPYC).", "r²SCAN single point with band energies, 3 runs (56 atoms, 3×3×3 k-mesh): from 9 s (bands at 15 k-points) to 17 s (bands at 48 k-points) on 16 vCPUs, summing to 40 s.", "r²SCAN+SOC single point with band energies (56 atoms, 3×3×3 k-mesh, with a search for the band edges over many further k-points): 73 s on 16 vCPUs (Intel Xeon).", "Together these used 35 vCPU-minutes."]}}